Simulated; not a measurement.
{"formula": "ZnInGaO4", "space_group": "R3m", "property": "point defect", "of": {"defect": "V on Ga's site"}, "method": {"name": "HSE06 supercell at one k-point, with the atoms relaxed from where r²SCAN left them after a search in PBEsol, and corrected for its size, with r²SCAN's changes of energy in a larger supercell of 175 atoms", "program": "VASP 6.6.1, with our DFT code for the band gap and the permittivities, and pydefect 0.10.1 for the correction", "known_error": "Twelve levels of V to Ni in five semiconductors, none an oxide or halide, lay 0.2 eV too near the valence band on average and up to 0.75; those tests had no larger supercell and no relaxation in the hybrid. This method failed a later check on 3d metals on a host atom's site, though it would have passed without the cases in Ge. It missed 10 of 29 measured levels, and we allowed at most a fifth. With each missed one put at a band edge, it was off by 22% of the gap on average, and a guess of mid-gap by 22%. That leaves out 16 more, which it hadn't settled or hadn't been run for. Of the 14 in hosts other than Ge it missed 1, and was off by 9%, against that guess's 22%."}, "notes": ["Charges from +2 to −2 were calculated, in a supercell of 63 atoms whose images lie 9.9 Å apart. There, at one mean-value k-point, away from Γ, VASP relaxed 28 defect structures with PBEsol, and then, with r²SCAN, the best at each charge that the defect held. A relaxation stops, often at its first step in the second functional, once it is predicted to gain under 4 meV more in the first or 8 meV in the second, and that gain is counted. One that runs out of steps may have up to 50 meV left. The size correction (after Kumagai and Oba) uses a static permittivity of 9.4 to 13.0 by axis.", "Only the nearest neighbours are listed, so longer bonds may be left out.", "The remaining notes are on the crystal's structure and ground state.", "The gap of an oxide of Zn, Cd, In or tetravalent Sn in r²SCAN is often half the real one."], "caution": "Some of these results are doubtful; see the notes after them.", "values": {"host_band_gap_eV": 3.03, "stable_charges": [2, 1, 0], "transition_levels": [{"charges": "+2/+1", "above_valence_band_eV": 1.11, "below_conduction_band_eV": 1.92}, {"charges": "+1/0", "above_valence_band_eV": 2.26, "below_conduction_band_eV": 0.77}], "capture_of_a_carrier": {"charge_before": 2, "captures": "electron", "zero_phonon_line_eV": 1.92, "relaxation_energy_eV": 0.9, "mean_phonon_energy_meV": 93, "huang_rhys_factor": 9.7, "classical_barrier_to_nonradiative_capture_eV": 0.29, "emission_peak_if_radiative_eV": 1.02, "emission_width_at_300_K_eV": 0.7}}, "structure": {"cell": {"a": 3.311, "c": 25.764}, "sites": [["Zn", "3a", 0, 0, 0], ["In", "3a", 0, 0, 0.2157], ["Ga", "3a", 0, 0, 0.4316], ["O", "3a", 0, 0, 0.0977], ["O", "3a", 0, 0, 0.3553], ["O", "3a", 0, 0, 0.5074], ["O", "3a", 0, 0, 0.9235]], "relaxed_in": "r²SCAN", "starting_structure": "a calculated one from the Materials Project"}, "ground_state": {"method": "r²SCAN", "program": "our DFT code", "energy_above_hull_meV_per_atom": 22, "magnetic_order": "none"}, "notes_on_the_results": {"notes": ["VASP then relaxed the perfect cell and five of the defect's structures in HSE06, on the same lattice. The perfect cell's atoms moved by up to 0.02 Å, which gained 0.02 eV, and the defect's structures were given the same moves beforehand. The valence-band top is the perfect cell's highest level, moved by r²SCAN's step from its k-point to the true top. The gap of 3.03 eV is HSE06's by our DFT code on r²SCAN's structure, plus the 0.02 eV by which relaxing widened it at the cell's k-point.", "With r²SCAN, VASP also relaxed the states that are stable or nearly so in a larger supercell, of 175 atoms whose images lie 12.8 Å apart, and corrected them likewise. That changed their energies by +0.06 eV at +2, +0.02 eV at +1 and 0.00 eV at 0. HSE06 wasn't run in that cell, and its energies at those charges are given the same changes.", "As the Fermi level rises through the gap, the defect's charge goes from +2 to +1, then 0. (+2/+1) lies 1.11 eV above the valence-band top and 1.92 eV below the conduction-band bottom. (+1/0) lies 2.26 eV above the valence-band top and 0.77 eV below the conduction-band bottom. No negative state was found to be stable in the gap.", "Counting from the valence-band top, the study from r²SCAN's energies, in HSE06's gap of 3.01 eV on r²SCAN's structure, has (+2/+1) at 1.70 eV; (+1/0) at 2.66 eV.", "At a charge of +2, it has 5 O at 1.76 to 1.91 Å, where Ga had 5 O at 1.91 to 1.97 Å. At a charge of +1, with one unpaired electron and 93% of the atoms' spin on one V, it has 5 O at 1.77 to 1.96 Å, where Ga had 5 O at 1.91 to 1.97 Å. At a charge of 0, with two unpaired electrons and 98% of the atoms' spin on one V, it has 5 O at 1.93 to 2.07 Å, where Ga had 5 O at 1.91 to 1.97 Å.", "In HSE06 some of the charge is in a band at a charge of −2, so that state is left out.", "The defect's own relaxation in HSE06 gained 0.04 eV at +2, 0.02 eV at +1 and 0.01 eV at 0.", "At a charge of +2 the defect can capture an electron from the conduction-band bottom, which frees 1.92 eV. The atoms then move, by 1.3 amu^½ Å in mass-weighted distance, and give 0.90 eV to phonons, so the emission peaks at 1.02 eV. Of that relaxation, 0.30 eV is the correction for the cell's size, mostly for the ions' polarisation beyond it. The motion and its forces are only those within the cell. By the forces that set off that motion, the phonons' mean energy is 93 meV, and so the Huang–Rhys factor is 9.7. That makes the band 0.68 eV wide at half its height in the cold, and 0.70 eV at 300 K. The two states' parabolas cross 0.29 eV up, which is the classical barrier to capture without light. Any error in HSE06's gap passes into these energies. Stiff modes rule the phonons' mean energy, so the Huang–Rhys factor is a lower bound. This isn't the light of a transition within V's own d or f shells, which wasn't calculated. In our one test, HSE06 put the emission of C in GaN 0.6 eV too low.", "At a charge of 0 at least one starting structure didn't settle, or rearranged the whole cell, and is left out. Where V has a partly filled d or f shell, its levels are less sure, since its starting structures and spins come from semilocal functionals, and a hybrid too can misplace such a shell.", "HSE06 often makes so wide a gap too narrow, by a few tenths of an eV or, in the widest, by over 2 eV, so levels may lie further from one edge or both than is given, and one just inside the true gap may be missed.", "The functionals r²SCAN, HSE06 and DD-RSH-CAM agree that this defect can turn positive (a donor level), and that it is stable at a charge of +2, +1 and 0. A level counts here however deep it is, and needn't dope the crystal. Of the levels that can be compared, (+2/+1) differs most: r²SCAN, HSE06 and DD-RSH-CAM put it 56%, 37% and 24% of the way up their gaps, and differ by 32% of the gap. These results aren't independent: each hybrid starts from r²SCAN's structures and spins and tries no other charge, and r²SCAN takes HSE06's band edges.", "Across a series of dopants on Ga's site in this crystal, r²SCAN and HSE06 agree on the trend of the levels that both give as values. Among 9 dopants, 36 pairs of those levels have the same charges and lie at least 5% of the gap apart in some functional, and both put 36 of these pairs in the same order. That leaves out any level that one of them doesn't settle, on which they may agree less. On whether a dopant can turn positive, negative, both or neither anywhere in the gap, they agree for 14 of the 14 whose stable charges both give. DD-RSH-CAM has too few of those levels to be compared."]}, "run_times": {"this_property": ["Our DFT code, r²SCAN single point (7 atoms, 121 k-points): 4 s on 4 vCPUs (AMD EPYC).", "Our DFT code, HSE06 single point with band energies (7 atoms, 121 k-points, bands at 3 k-points): 31 s on 16 vCPUs (AMD EPYC).", "Our DFT code, r²SCAN single point with band energies (7 atoms, 432 k-points, bands at 4 k-points): 5 s on 4 vCPUs (AMD EPYC).", "Our DFT code, r²SCAN DFPT Γ-point phonons, permittivity and Born charges with their ground state (7 atoms, 256 k-points, further k-points of its own for the field's response): 15 s on 16 vCPUs (AMD EPYC).", "pydefect, finite-size charge corrections, 31 runs: 2 to 3 s each on 4 vCPUs (Intel Xeon), summing to 65 s.", "Its runs, timed or not, include those on the perfect crystal, and the semilocal search for the defect's structures."]}}